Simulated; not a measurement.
{"formula": "KTh2(PO4)3", "space_group": "C2/c", "property": "elastic stiffness", "method": {"name": "r²SCAN, from the stresses under strains of about 1% with the atoms relaxed, at 0 K", "program": "dft", "known_error": "In our tests of r²SCAN on semiconductors and insulators without moments, the bulk modulus was typically 6% from the measured one (167 crystals), and the shear modulus 4%, mostly too high (57)."}, "notes": ["The constants are the independent ones, in Voigt's notation, with x along a and y in the plane of a and b.", "The first three moduli are a polycrystal's, as Hill's means of Reuss's and Voigt's bounds, and they give the sound speeds and the Debye temperature. The hydrostatic bulk modulus is a single crystal's, in the limit of zero pressure. The minimum conductivity is Cahill's estimate of what vibrations alone would carry in the same solid fully disordered, at high temperature, and isn't the crystal's.", "An elastically stable crystal can still have unstable vibrations.", "The values leave out spin–orbit coupling.", "The remaining notes are on the crystal's structure and ground state.", "The gap in r²SCAN is typically 20 to 30% too narrow, by our tests."], "structure": {"cell": {"a": 17.691, "b": 6.862, "c": 8.155, "beta": 101.89}, "sites": [["K", "4e", 0, 0.0993, 0.25], ["Th", "8f", 0.1538, 0.4071, 0.0341], ["P", "4e", 0, 0.5995, 0.25], ["P", "8f", 0.1903, 0.0882, 0.6847], ["O", "8f", 0.0256, 0.2787, 0.9093], ["O", "8f", 0.0714, 0.4697, 0.2457], ["O", "8f", 0.1419, 0.0967, 0.1569], ["O", "8f", 0.154, 0.2534, 0.5713], ["O", "8f", 0.2027, 0.151, 0.8723], ["O", "8f", 0.2249, 0.4523, 0.3296]], "relaxed_in": "r²SCAN", "starting_structure": "a measured one from the Crystallography Open Database"}, "values": {"bulk_modulus_GPa": 93.1, "shear_modulus_GPa": 48.6, "young_modulus_GPa": 124, "poisson_ratio": 0.28, "elastically_stable": true, "elastic_constants_GPa": {"C11": 167, "C12": 54.0, "C13": 48.8, "C22": 207, "C23": 64.6, "C33": 142, "C44": 46.2, "C55": 52.5, "C66": 34.6, "C15": 1.7, "C25": 7.5, "C35": 0.9, "C46": 1.9}, "density_g_per_cm3": 5.4, "hydrostatic_bulk_modulus_GPa": 91.8, "bulk_modulus_bounds_GPa": [91.8, 94.5], "shear_modulus_bounds_GPa": [47.3, 49.9], "universal_anisotropy_index": 0.3, "bulk_over_shear_modulus": 1.92, "young_moduli_along_x_y_z_GPa": [144, 170, 115], "linear_compressibilities_along_x_y_z_per_TPa": [3.87, 2.4, 4.62], "longitudinal_sound_speed_km_per_s": 5.41, "transverse_sound_speed_km_per_s": 3.0, "mean_sound_speed_km_per_s": 3.34, "debye_temperature_K": 418, "minimum_lattice_thermal_conductivity_W_per_m_K": 1.1}, "measured": ["Measured on KTh2(PO4)3 (monoclinic, Cc): density 5.451 g/cm³ (X-ray diffraction)."], "ground_state": {"method": "r²SCAN", "program": "dft", "energy_above_hull_meV_per_atom": 0, "magnetic_order": "none"}, "run_times": {"this_property": ["r²SCAN relaxation in a fixed cell for the elastic constants, 3 runs (36 atoms, 48 k-points): from 87 s (6 steps) to 3.1 min (5 steps) on 4 vCPUs (Intel Xeon), summing to 6.6 min.", "r²SCAN relaxation in a fixed cell for the elastic constants, 5 runs (36 atoms, 48 k-points): from 4 s (2 steps) to 8 s (7 steps) on one H100 GPU, summing to 25 s.", "r²SCAN relaxation in a fixed cell for the elastic constants (36 atoms, 48 k-points, 7 steps): 36 s on 16 vCPUs (AMD EPYC).", "Together these used 36 vCPU-minutes and 25 s of an H100."]}}